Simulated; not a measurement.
{"formula": "SnF3", "space_group": "Fm-3m", "property": "point defect", "of": {"defect": "F vacancy"}, "method": {"name": "r²SCAN supercell at one k-point, searched from several starting structures in PBEsol, corrected for its size, and set against HSE06's band edges", "program": "VASP 6.6.1, with our DFT code for the band edges and the permittivity, and pydefect 0.10.1 for the correction", "known_error": "Seven anion vacancies' levels were 0.6 eV from measured ones on average; formation energies were 0.5 eV off for Schottky and Frenkel pairs, nearly all in halides, and a like calculation of neutral oxygen vacancies was 0.8 eV off."}, "notes": ["The remaining notes are on the crystal's structure and ground state.", "A real form can lie above another if it is made at high pressure or temperature. DFT can also misrank two forms, as r²SCAN puts rutile above anatase, and hcp Co above bcc.", "The gap of a halide in r²SCAN is typically 25 to 35% too narrow, by our tests."], "caution": "Some of these results are doubtful; see the notes after them.", "values": {"stable_charges": null, "transition_levels": null, "formation_energy_with_fermi_level_at_valence_band_top_eV": null, "formation_energy_with_fermi_level_in_mid_gap_eV": null}, "structure": {"cell": {"a": 8.703}, "sites": [["Sn", "4a", 0, 0, 0], ["Sn", "4b", 0.5, 0.5, 0.5], ["F", "24e", 0.2273, 0, 0]], "relaxed_in": "r²SCAN", "starting_structure": "a calculated one from the Materials Project"}, "ground_state": {"method": "r²SCAN", "program": "our DFT code", "energy_above_hull_meV_per_atom": 36, "magnetic_order": "none"}, "notes_on_the_results": {"notes": ["Charges from +3 to −1 were calculated, in a supercell of 48 atoms whose images lie 10.7 Å apart. There, at one mean-value k-point, away from Γ, VASP relaxed 14 defect structures with PBEsol, and then, with r²SCAN, the best at each charge that the defect held. A relaxation stops, often at its first step in the second functional, once it is predicted to gain under 4 meV more in the first or 8 meV in the second, and that gain is counted. One that runs out of steps may have up to 50 meV left. The size correction (after Kumagai and Oba) uses a static permittivity of 8.9.", "The band edges are HSE06's, by our DFT code, 4.1 eV apart. Aligned by the mean electrostatic potential, HSE06's valence-band top lies 0.49 eV below r²SCAN's, and its conduction-band bottom 0.26 eV above r²SCAN's, whose gap is 3.39 eV with the supercell's settings. These values leave out spin–orbit coupling, which hardly changes the ground state's gap. Unless it is said below, a deep level stays put while those edges move, so its depth changes by that edge's shift.", "The defect's levels aren't settled, since at a charge of +3, 0 and −1 the whole cell rearranged. Started from the same rearrangement, the perfect supercell gains nothing that matters in PBEsol, so the rearrangement is the defect's own, and reaches too far for this cell.", "The study goes on without counting those runs of the defect, so none of the numbers below is settled. That leaves no calculated state at a charge of +3 and −1, though one there may be stable. It may lie far lower, so any formation energy below may be far too high, and any charge beyond those that were calculated is a guess. As the Fermi level rises through the gap, the defect's charge goes from +2 to +1, then 0. (+2/+1) lies 0.42 eV above the valence-band top and 3.72 eV below the conduction-band bottom. (+1/0) lies 1.40 eV above the valence-band top and 2.75 eV below the conduction-band bottom: its electron traps itself on a single Sn (one with 5 F neighbours). That comes from the closed shell's own orbital, counted from the band edge, which avoids the self-interaction that spreads such a carrier. This level moves with that edge, so HSE06's shift is no part of its depth. In our tests an electron that spreads this far over its neighbours came out up to 1 eV deeper than in HSE06, where that charge often wasn't stable.", "At a charge of +1, its 2 nearest Sn (at first 1.98 to 2.37 Å away) move by up to 0.4 Å outwards and 0.2 Å inwards. At a charge of +2, with one unpaired electron and 47% of the atoms' spin on one Sn, its 2 nearest Sn (at first 1.98 to 2.37 Å away) move by up to 0.3 Å outwards and 0.1 Å inwards. At a charge of 0 the defect has the trapped electron. 40% of its orbital is on one Sn, with 33% in all on four F nearby. The Sn's 5 bonds to F, of 1.93 to 1.96 Å, lengthen by between 0.07 and 0.13 Å. The Sn moves 0.39 Å relative to those neighbours.", "Formation energy, not settled: 0.80 eV with the Fermi level in mid-gap (−1.01 eV at the valence-band top and 0.80 eV at the conduction-band bottom), under the conditions of growth that favour the defect most, with a chemical potential, counted from the element at 0 K, of −2.76 eV for F, in equilibrium with solid Sn₃F₈ from the Materials Project and solid SnF₄ from the Materials Project. Where the energy is below zero, the defect would form until it had moved the Fermi level. These energies put the crystal 20 meV per atom above its competing phases of other formulas, which is within the functional's error, so it is taken as level with them, which narrows the chemical potentials' range or fixes them.", "At a charge of 0 the defect can capture a hole from the valence-band top, which frees 1.40 eV. Its luminescence isn't settled, since its levels aren't, so these numbers are only for information. The atoms then move, by 6.9 amu^½ Å in mass-weighted distance, and give 1.53 eV to phonons, which is more than that, so it gives off no light. Of that relaxation, 0.52 eV is the correction for the cell's size, mostly for the ions' polarisation beyond it. The motion and its forces are only those within the cell. By the forces that set off that motion, the phonons' mean energy is 30 meV, and so the Huang–Rhys factor is 51. The two states' parabolas cross 0.00 eV up, which is the classical barrier to capture without light. Any error in HSE06's gap passes into these energies.", "At a charge of −1 at least one starting structure didn't settle, or rearranged the whole cell, and is left out.", "These further numbers aren't settled. States at a charge of +3, 0 and −1 aren't counted, since the whole cell rearranged. If they are counted, then by r²SCAN's own states, at +3, +2, +1, 0 and −1, without the trapped one, (+3/+1) lies 0.93 eV above the valence-band top, (+1/−1) lies 1.67 eV above the valence-band top and the uncounted state at a charge of 0 misses being stable by 0.26 eV. The formation energy in mid-gap is then 0.69 eV, under the conditions of growth that favour the defect most.", "The remaining notes are on the crystal's structure and ground state.", "The crystal lies 36 meV per atom above another structure of this formula, one built by analogy with a form of SnGeF₆, in space group C2/c."]}, "run_times": {"this_property": ["Our DFT code, HSE06 single point with band energies, 2 runs (8 atoms, 3×3×3 k-mesh, bands at 2 k-points): 10 to 11 s each on 16 vCPUs (AMD EPYC).", "Our DFT code, r²SCAN single point with band energies (8 atoms, 5×5×5 k-mesh, bands at 4 k-points): 4 s on 4 vCPUs (Intel Xeon).", "Our DFT code, r²SCAN DFPT Γ-point phonons, permittivity and Born charges with their ground state (8 atoms, 4×4×4 k-mesh, further k-points of its own for the field's response): 21 s on 4 vCPUs (AMD EPYC).", "pydefect, finite-size charge corrections, 24 runs: 2 to 3 s each on 4 vCPUs, summing to 59 s.", "Its runs, timed or not, include those on the perfect crystal, and any on an element, but not those behind its hull of competing phases."]}}